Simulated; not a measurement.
{"formula": "ScRuPtZn", "space_group": "Pmmm", "property": "Bader charges", "method": {"name": "r²SCAN, with Bader's analysis of the density", "program": "our DFT code", "known_error": "In our tests on over 100 crystals, our DFT code's and VASP's mean charges of an element differed by 0.01 e in the median, and by about 0.3 e at most, in perchlorates, where our DFT code's match a calculation with all the electrons."}, "notes": ["A Bader charge is not an oxidation state: in a salt it's usually smaller, and in an alloy it also counts how the atoms share the space.", "Our own script averages the atoms' charges, and gives any maximum of the density on a bond between two like atoms of a non-metal or metalloid to those atoms.", "Electrons between the atoms, as in an electride, count as an atom's unless the density has a maximum there.", "The values leave out spin–orbit coupling."], "values": {"mean_charges_e": {"Sc": 1.59, "Ru": -0.71, "Pt": -1.19, "Zn": 0.32}, "mean_basin_volumes_Å3": {"Sc": 9.3, "Ru": 18.5, "Pt": 20.8, "Zn": 11.8}}, "structure": {"cell": {"a": 3.369, "b": 4.188, "c": 4.28}, "sites": [["Sc", "1a", 0, 0, 0], ["Ru", "1f", 0.5, 0.5, 0], ["Pt", "1d", 0.5, 0, 0.5], ["Zn", "1g", 0, 0.5, 0.5]], "relaxed_in": "r²SCAN", "starting_structure": "a calculated one from the Alexandria database"}, "ground_state": {"method": "r²SCAN", "program": "our DFT code", "energy_above_hull_meV_per_atom": 53, "magnetic_order": "none"}, "run_times": {"this_property": ["Our DFT code, r²SCAN single point with Bader charges (4 atoms, 3,388 k-points): 32 s on 4 vCPUs (AMD EPYC)."]}}